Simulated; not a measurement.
{"formula": "MnZrS3", "space_group": "P2_1/m", "property": "relaxed structure and formation energy", "method": {"name": "r²SCAN", "program": "dft", "known_error": "On compounds other than oxides and halides in our tests, it missed measured formation enthalpies by 0.06 eV per atom and volumes by 1.6% on average. Its competing phases and elements may have used one too. Put on one zero, their energies agreed within 0.13 meV per atom in nine of ten, but about one magnetic run in fifty ended in another state."}, "notes": ["A learned potential took the relaxation's first steps, and DFT finished it. No distortion of lower symmetry was looked for, except any that an order of spins or orbitals brings, so the crystal may be unstable against one.", "The hull is built from a list of measured and predicted phases of these elements, in the same method. Most of those were relaxed by a learned potential and then loosely by DFT, which in a few left the potential's cell as it was.", "In our tests the cohesive energies of 22 transition metals missed by 0.4 eV per atom on average, and a compound carries its elements' errors in proportion.", "A label such as S1 counts that element's sites, in the structure's order.", "The formation energy is relative to antiferromagnetic δ-Mn (lower in r²SCAN than its usual form), ω-Zr (lower in r²SCAN than its usual form) and orthorhombic S₈.", "Our list of phases has no other structure of this formula, so none was compared.", "Its gap is called direct or indirect in the zone of the magnetic cell, which is twice as large as the crystal's primitive cell and folds its bands.", "r²SCAN can choose the wrong magnetic order, or give one to a crystal that really has none."], "caution": "Some of these results are doubtful; see the notes after them.", "values": {"formation_energy_eV_per_atom": -1.461, "energy_above_hull_meV_per_atom": 63, "cohesive_energy_eV_per_atom": 5.02, "band_gap_eV": 0.74, "gap_is_direct": true, "least_direct_gap_eV": 0.74, "density_g_per_cm3": 4.28, "volume_Å3_per_atom": 18.79, "magnetic_order": "antiferromagnetic", "kind_of_order_is_decided_in_this_method": true, "net_moment_μB_per_formula_unit": 0.0, "dimensions_of_bonding": 3, "is_polar": false, "nearest_neighbours_Å": {"Mn–S": 2.47, "Zr–S": 2.62}, "neighbours": {"Mn": "6 S (1 at 2.47, 3 at 2.54 and 2 at 2.60 Å) [MnS₆ octahedron, angles 78 to 109°]", "Zr": "8 S at 2.62 to 2.76 Å", "S1": "3 Mn at 2.54 Å and 2 Zr at 2.74 Å", "S2": "1 Mn at 2.47 Å and 3 Zr (2 at 2.62 and 1 at 2.76 Å)", "S3": "2 Mn at 2.60 Å and 3 Zr (2 at 2.66 and 1 at 2.76 Å)"}, "shortest_distances_of_other_pairs_Å": {"Mn–Zr": 3.51, "Mn–Mn": 3.51, "Zr–Zr": 3.61}, "lowest_mixture_of_other_formulas": [{"formula": "ZrS2", "space_group": "P-3m1", "share_of_atoms": 0.6, "formation_energy_eV_per_atom": -1.793, "structure_is_from": "the Materials Project"}, {"formula": "MnS", "space_group": "F-43m", "share_of_atoms": 0.4, "formation_energy_eV_per_atom": -1.12, "structure_is_from": "the Materials Project"}], "energy_above_that_mixture_meV_per_atom": 63}, "structure": {"cell": {"a": 7.196, "b": 3.608, "c": 7.27, "beta": 95.43}, "sites": [["Mn", "2e", 0.1321, 0.25, 0.1737], ["Zr", "2e", 0.6193, 0.25, 0.2649], ["S", "2e", 0.1161, 0.25, 0.8229], ["S", "2e", 0.32, 0.25, 0.4756], ["S", "2e", 0.6209, 0.25, 0.8861]], "relaxed_in": "r²SCAN", "before_relaxation": {"source": "a calculated one from the Alexandria database", "space_group": "P2_1/m", "cell": {"a": 7.167, "b": 3.603, "c": 7.321, "beta": 94.73}, "sites": [["Mn", "2e", 0.1366, 0.25, 0.1796], ["Zr", "2e", 0.6209, 0.25, 0.2642], ["S", "2e", 0.1152, 0.25, 0.8273], ["S", "2e", 0.3182, 0.25, 0.4762], ["S", "2e", 0.6221, 0.25, 0.8872]]}}, "notes_on_the_results": {"notes": ["Through its 6 S, Mn shares a face with 1 Zr, edges with 4 Mn and 3 Zr, and corners with 6 Zr. Through its 8 S, Zr shares faces with 1 Mn and 2 Zr, edges with 3 Mn and 4 Zr, and corners with 6 Mn.", "The MnS in the mixture lies 45 meV per atom below its usual form, which is in space group Fm-3m (COD 9008675).", "Without a U, the gap in r²SCAN of a compound with moments on an open d shell can be several times too narrow."]}, "run_times": {"relaxation_and_ground_state": ["The learned potential PET-OMat, first guess at the structure, which DFT may not use (10 atoms): 8 s on 4 vCPUs (Intel Xeon).", "r²SCAN single point, 6 runs (10 atoms, spin-polarised): from 8 s (60 k-points) to 19 s (96 k-points, light settings) on 4 vCPUs (AMD EPYC), summing to 85 s.", "r²SCAN single point, 14 runs (spin-polarised): from 8 s (20 atoms, 45 k-points, light settings) to 21 s (40 atoms, 24 k-points, light settings) on 16 vCPUs, summing to 2.7 min.", "r²SCAN relaxation, 3 runs (spin-polarised): from 14 s (10 atoms, 96 k-points, 6 steps) to 21 s (20 atoms, 48 k-points, 5 steps) on 16 vCPUs (AMD EPYC), summing to 54 s.", "r²SCAN single point with band energies, 3 runs (20 atoms, 96 k-points, spin-polarised): from 18 s (bands at 10 k-points) to 41 s (bands at 132 k-points) on 16 vCPUs (AMD EPYC), summing to 82 s.", "Together these used 86 vCPU-minutes."]}}